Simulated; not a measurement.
{"formula": "MgInGaTe4", "space_group": "I-4", "property": "surface energy and band edges", "of": {"face": "(1 1 0)", "termination": "half a plane of MgGa, with Te at 0.22 Å beneath it as cut"}, "method": {"name": "r²SCAN+rVV10 on a slab, with HSE06 for the band edges that are marked so", "program": "dft", "known_error": "In our tests on ten faces, ionisation energies were on average 0.4 eV off in HSE06 and 0.8 in r²SCAN, and up to 1.1 and 1.7 too low (MgO), and seven faces' affinities 0.3 and 0.4 eV off on average, and up to 0.9 and 1.2; the surface energy is untested."}, "notes": ["The band edges are the crystal's own, and leave out the face's states in the gap.", "The cut leaves half of one plane on each side, and a face that ends in a whole plane can have very different values.", "The cut breaks 3.8 Ga–Te (2.63 Å), 3.8 In–Te (2.81 Å) and 3.8 Mg–Te (2.81 Å) bonds per nm², for the two new faces together.", "The slab is bare and stoichiometric. A learned potential (PET-OMat) chose its cut and starting positions, from which r²SCAN+rVV10 relaxed it, with its middle held. A reconstruction may have been missed.", "The remaining notes are on the crystal's structure and ground state.", "The gap in r²SCAN+rVV10 is typically 20 to 30% too narrow, by our tests.", "With spin–orbit coupling a gap in r²SCAN+rVV10 is usually too narrow, so it needn't be nearer the real one than the gap without."], "caution": "Some of these results are doubtful; see the notes after them.", "values": {"surface_energy_J_per_m2": 0.67, "ionisation_energy_eV": 5.65, "electron_affinity_eV": 3.93, "ionisation_energy_hse06_eV": 5.85, "electron_affinity_hse06_eV": 3.72, "gap_at_face_eV": 1.39, "filled_surface_states_above_valence_top_eV": 0.11, "empty_surface_states_below_conduction_bottom_eV": 0.23, "tensile_surface_stress_averaged_over_directions_N_per_m": 0.6, "outer_atoms_move_out_from_slab_middle_A": {"Mg": -1.33, "Ga": -0.5}}, "structure": {"cell": {"a": 6.189, "c": 12.177}, "sites": [["Mg", "2a", 0, 0, 0], ["In", "2c", 0, 0.5, 0.25], ["Ga", "2b", 0, 0, 0.5], ["Te", "8g", 0.2128, 0.2621, 0.6313]], "relaxed_in": "r²SCAN+rVV10", "starting_structure": "a calculated one, made by putting other elements into a structure from the Materials Project or the Crystallography Open Database and relaxing it with the learned potential PET-OMat", "slab": {"atoms": 84, "thickness_A": 26.3, "surface_cell": {"a": 8.75, "b": 12.18, "gamma": 90.0}}}, "ground_state": {"method": "r²SCAN+rVV10", "program": "dft", "energy_above_hull_meV_per_atom": 0, "magnetic_order": "none"}, "notes_on_the_results": {"notes": ["Relaxing forms new In–Ga bonds of 2.70 Å.", "It moves Te atoms by up to 2.7 Å, so the values are of a face that has rearranged, and may no longer end as it was cut.", "The final run, on a finer mesh than the relaxation's, leaves forces of up to 0.08 eV/Å, so the moves are rough.", "The values leave out spin–orbit coupling, which takes the crystal's gap from 1.73 to 1.48 eV, and can move both band edges.", "Another cut of this face, which the learned potential puts about as low or lower, wasn't calculated to the end or failed a check."]}, "run_times": {"this_property": ["The learned potential PET-OMat, first guess at the structure, which DFT may not use (7 atoms): 11 s on 4 vCPUs (AMD EPYC).", "The learned potential PET-OMat, screening and relaxations of candidate slabs, 4 runs (at most 128 atoms): from 77 s (1 face) to 5.6 min (14 faces) on 16 vCPUs (AMD EPYC), summing to 10 min.", "r²SCAN+rVV10 single point, 27 runs: from 15 s (42 atoms, 4 k-points, cell with vacuum) to 3.5 min (42 atoms, 64 k-points, cell with vacuum) on 16 vCPUs (AMD EPYC), summing to 30 min.", "r²SCAN+rVV10 single point, 7 runs: from 7 s (7 atoms, 4×4×4 k-mesh) to 32 s (14 atoms, 40 k-points) on 4 vCPUs, summing to 1.8 min.", "r²SCAN+rVV10 relaxation in a fixed cell, 4 runs (cell with vacuum): from 47 s (42 atoms, 4 k-points, 7 steps) to 2.5 min (56 atoms, 9 k-points, 7 steps) on 16 vCPUs (AMD EPYC), summing to 5.7 min.", "r²SCAN+rVV10 single point with band energies, 2 runs (cell with vacuum): 2.0 min (56 atoms, 16 k-points, bands at 20 k-points) and 4.7 min (84 atoms, 6 k-points, bands at 14 k-points) on 16 vCPUs (AMD EPYC).", "r²SCAN+rVV10 single point with band energies, 2 runs (7 atoms, bands at 1 k-point): 10 s (4×4×4 k-mesh) and 11 s (32 k-points) on 4 vCPUs.", "HSE06 single point with band energies (7 atoms, 4×4×4 k-mesh, bands at 2 k-points): 24 s on 16 vCPUs (AMD EPYC).", "HSE06 single point, 2 runs (cell with vacuum): 2.0 min (56 atoms, 2 k-points) and 2.0 min (42 atoms, 4 k-points) on 16 vCPUs (AMD EPYC).", "Together these used 16 vCPU-hours.", "These runs were for 8 cuts of its faces together."]}}